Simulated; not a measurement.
{"formula": "YAgIn", "space_group": "Pnma", "property": "relaxed structure and formation energy", "method": {"name": "r²SCAN", "program": "dft", "known_error": "On alloys and other crystals with few anions or none in our tests, it missed measured formation enthalpies by 0.05 eV per atom and volumes by 1.5% on average. Its competing phases and elements may have used any of our builds. Put on one zero, their energies agreed within 0.13 meV per atom in nine of ten, but about one magnetic run in fifty ended in another state."}, "notes": ["A learned potential took the relaxation's first steps, and DFT finished it. No distortion of lower symmetry was looked for, except any that an order of spins or orbitals brings, so the crystal may be unstable against one.", "The hull is built from a list of measured and predicted phases of these elements, in the same method. Most of those were relaxed by a learned potential and then loosely by DFT, which in a few left the potential's cell as it was.", "In our tests the cohesive energies of 22 transition metals missed by 0.4 eV per atom on average, and a compound carries its elements' errors in proportion.", "The states at the Fermi level are averaged over about 0.1 eV.", "The formation energy is relative to hcp Y (ferromagnetic in r²SCAN, unlike the real metal; the moments lower that metal by about 40 meV per Y atom), fcc Ag and tetragonal In."], "values": {"formation_energy_eV_per_atom": -0.499, "energy_above_hull_meV_per_atom": 14, "cohesive_energy_eV_per_atom": 3.63, "band_gap_eV": 0.0, "states_at_fermi_level_per_eV_per_atom": 0.45, "unenhanced_sommerfeld_coefficient_mJ_per_K2_per_mol_of_atoms": 1.05, "density_g_per_cm3": 7.32, "volume_Å3_per_atom": 23.55, "magnetic_order": "none", "dimensions_of_bonding": 3, "is_polar": false, "nearest_neighbours_Å": {"Ag–In": 2.75, "Y–Ag": 3.23}, "neighbours": {"Y": "6 Ag (3 at 3.23, 1 at 3.36 and 2 at 3.39 Å), 6 In at 3.25 to 3.35 Å and 2 Y at 3.68 Å", "Ag": "4 In (2 at 2.75, 1 at 2.77 and 1 at 3.04 Å) and 6 Y (3 at 3.23, 1 at 3.36 and 2 at 3.39 Å)", "In": "4 Ag (2 at 2.75, 1 at 2.77 and 1 at 3.04 Å) and 6 Y at 3.25 to 3.35 Å"}, "lowest_mixture_of_other_formulas": [{"formula": "Y2AgIn3", "space_group": "P3m1", "share_of_atoms": 0.667, "formation_energy_eV_per_atom": -0.57, "structure_is_by_analogy": true}, {"formula": "YAg2", "space_group": "I4/mmm", "share_of_atoms": 0.333, "formation_energy_eV_per_atom": -0.315, "structure_is_from": "the Materials Project"}], "energy_above_that_mixture_meV_per_atom": -14}, "structure": {"cell": {"a": 7.284, "b": 4.75, "c": 8.17}, "sites": [["Y", "4c", 0.0053, 0.25, 0.2194], ["Ag", "4c", 0.2899, 0.25, 0.9164], ["In", "4c", 0.2073, 0.25, 0.5858]], "relaxed_in": "r²SCAN", "before_relaxation": {"source": "a calculated one from the Alexandria database", "space_group": "Pnma", "cell": {"a": 7.262, "b": 4.8, "c": 8.245}, "sites": [["Y", "4c", 0.0053, 0.25, 0.2211], ["Ag", "4c", 0.2866, 0.25, 0.9163], ["In", "4c", 0.2092, 0.25, 0.5853]]}}, "notes_on_the_results": {"notes": ["The crystal lies 14 meV per atom above another structure of this formula, one built by analogy with a form of YAuIn, in space group P-62m. That structure has a formation energy of −0.513 eV per atom and 23.2 Å³ per atom, and is listed with 9 atoms in its primitive cell. On its own mesh of k-points, that structure's gap is zero in r²SCAN.", "No lower state came from starting with parallel or opposed spins."]}, "run_times": {"relaxation_and_ground_state": ["The learned potential PET-MAD, first guess at the structure, which DFT may not use (12 atoms): 23 s on 4 vCPUs (AMD EPYC).", "r²SCAN single point, 8 runs (12 atoms): from 17 s (120 k-points, light settings) to 67 s (120 k-points, spin-polarised, light settings) on 4 vCPUs (Intel Xeon), summing to 5.6 min.", "r²SCAN single point, 4 runs: from 12 s (12 atoms, 320 k-points) to 48 s (24 atoms, 64 k-points, spin-polarised, light settings) on 16 vCPUs (Intel Xeon), summing to 2.0 min.", "r²SCAN relaxation (12 atoms, 144 k-points, 5 steps): 15 s on 16 vCPUs (Intel Xeon).", "r²SCAN single point with band energies (12 atoms, 168 k-points, bands at 170 k-points): 16 s on 16 vCPUs (Intel Xeon).", "Together these used 64 vCPU-minutes."]}}